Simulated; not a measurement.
{"formula": "Ba2Ir3O10", "space_group": "C2/m", "property": "Bader charges", "method": {"name": "r²SCAN, with Bader's analysis of the density", "program": "our DFT code", "known_error": "In our tests on over 100 crystals, our DFT code's and VASP's mean charges of an element differed by 0.01 e in the median, and by about 0.3 e at most, in perchlorates, where our DFT code's match a calculation with all the electrons."}, "notes": ["Sites are numbered by element in the order of the structure's list, and are given only where an element's atoms differ by 0.05 e or more.", "A Bader charge is not an oxidation state: in a salt it's usually smaller, and in an alloy it also counts how the atoms share the space.", "Our own script averages the atoms' charges, and gives any maximum of the density on a bond between two like atoms of a non-metal or metalloid to those atoms.", "Electrons between the atoms, as in an electride, count as an atom's unless the density has a maximum there.", "The values leave out spin–orbit coupling.", "The remaining notes are on the crystal's structure and ground state.", "Without a U, r²SCAN can turn an insulating oxide or halide with moments into a metal.", "The magnetic orders were compared without spin–orbit coupling, which is strong on Ir, and can change which is lowest.", "r²SCAN can give a metal moments that are too large, or that the real one lacks, and can choose the wrong order."], "caution": "The crystal's structure or ground state is in some doubt; see the notes after the results.", "structure": {"cell": {"a": 18.256, "b": 6.082, "c": 7.629, "beta": 112.65}, "sites": [["Ba", "4i", 0.114, 0, 0.7195], ["Ba", "4i", 0.2154, 0, 0.3035], ["Ir", "4g", 0, 0.2474, 0], ["Ir", "4i", 0.3226, 0, 0.9846], ["Ir", "4i", 0.4211, 0, 0.5332], ["O", "4e", 0.25, 0.25, 0], ["O", "4h", 0, 0.295, 0.5], ["O", "4i", 0.022, 0, 0.1752], ["O", "4i", 0.2707, 0, 0.7288], ["O", "4i", 0.3675, 0, 0.2613], ["O", "4i", 0.4754, 0, 0.816], ["O", "8j", 0.1087, 0.2555, 0.017], ["O", "8j", 0.1428, 0.2703, 0.4574]], "relaxed_in": "r²SCAN", "starting_structure": "a calculated one from the Alexandria database"}, "values": {"mean_charges_e": {"Ba": 1.66, "Ir": 2.11, "O": -0.97}, "charges_of_unlike_sites_e": {"Ir1": 1.97, "Ir2": 2.12, "Ir3": 2.24, "O1": -1.12, "O2": -1.02, "O3": -0.89, "O4": -0.87, "O5": -1.03, "O6": -0.94, "O7": -0.97, "O8": -0.93}, "mean_basin_volumes_Å3": {"Ba": 21.8, "Ir": 11.1, "O": 11.9}}, "ground_state": {"method": "r²SCAN", "program": "our DFT code", "energy_above_hull_meV_per_atom": 28, "magnetic_order": "antiferromagnetic"}, "notes_on_the_results": {"notes": ["The remaining notes are on the crystal's structure and ground state.", "In its magnetic order, a distortion shifts atoms by up to 0.01 Å, which is averaged out in the structure that is given.", "Spin–orbit coupling takes the ground state's density of states at the Fermi level from 0.17 to 0.29 per eV per atom."]}, "run_times": {"this_property": ["Our DFT code, r²SCAN single point with Bader charges (60 atoms, 128 k-points, spin-polarised): 8.0 min on 16 vCPUs (AMD EPYC)."]}}